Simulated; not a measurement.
{"formula": "Ni2NbGa", "space_group": "Fm-3m", "property": "relaxed structure and ground state", "method": {"name": "optB88-vdW", "program": "VASP 6.6.1", "in_general": "The crystal is relaxed with density functional theory in VASP, a plane-wave PAW code, using optB88-vdW, a nonlocal van der Waals functional, with spin. DFT starts from a learned potential's guess (PET-MAD or PET-OMat) where that lies near the starting structure, and from the starting structure too where the guess goes far. A few collinear magnetic orders are tried wherever a moment survives, and the relaxation keeps the starting symmetry unless such an order lowers it. All this is at 0 K, for perfectly ordered crystals, without zero-point energy, spin–orbit coupling or a Hubbard U. VASP gives the energies, forces and stresses, and our own optimiser moves the atoms and the cell, with the stress corrected for the finite cutoff."}, "structure": {"cell": {"a": 5.985}, "sites": [["Ni", "8c", 0.25, 0.25, 0.25], ["Nb", "4a", 0, 0, 0], ["Ga", "4b", 0.5, 0.5, 0.5]], "relaxed_in": "optB88-vdW", "starting_structure": "a calculated one from the Materials Project", "before_relaxation": {"space_group": "Fm-3m", "cell": {"a": 5.947}, "sites": [["Ni", "8c", 0.25, 0.25, 0.25], ["Nb", "4a", 0, 0, 0], ["Ga", "4b", 0.5, 0.5, 0.5]]}}, "values": {"volume_Å3_per_atom": 13.4, "density_g_per_cm3": 8.68, "formation_energy_eV_per_atom": -0.331, "band_gap_eV": 0.0, "magnetic_order": "none"}, "notes_on_the_results": {"notes": ["Relaxed Ni₂NbGa: space group Fm-3m, 4 atoms in the primitive cell, 13.40 Å³ per atom, 8.68 g/cm³", "Neighbours: Ni has 4 Nb at 2.59 Å, 4 Ga at 2.59 Å and 6 Ni at 2.99 Å. Nb has 8 Ni at 2.59 Å and 6 Ga at 2.99 Å. Ga has 8 Ni at 2.59 Å and 6 Nb at 2.99 Å.", "Formation energy: −0.331 eV per atom, from ferromagnetic fcc Ni (space group Fm-3m), bcc Nb (space group Im-3m) and α-Ga (space group Cmce).", "Magnetism: no moments. No lower state came from starting with parallel spins.", "Band gap (optB88-vdW): none, so it is a metal. The density of states at the Fermi level, averaged over about 0.1 eV, is 0.56 per eV per atom."]}, "run_times": {"this_calculation": ["VASP, optB88-vdW single point, 4 runs (4 atoms, light settings): from 31 s (432 k-points, spin-polarised) to 66 s (5×5×5 k-mesh, spin-polarised) on 16 vCPUs, summing to 2.9 min.", "The learned potential PET-OMat, finite-difference Hessian to precondition DFT's relaxation, 2 runs (4 atoms): 11 to 12 s each on 4 vCPUs (AMD EPYC).", "VASP, optB88-vdW relaxation, 2 runs (4 atoms): 84 s (7×7×7 k-mesh, 2 steps) and 5.2 min (13×13×13 k-mesh, 6 steps) on 16 vCPUs (Intel Xeon).", "VASP, optB88-vdW single point with band energies (4 atoms, 9×9×9 k-mesh, bands at 83 k-points): 72 s on 16 vCPUs (Intel Xeon).", "Together these used 2.9 vCPU-hours."]}}